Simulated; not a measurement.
{"formula": "Mn2VGa", "space_group": "Fm-3m", "property": "magnetic ground state among collinear orders", "method": {"name": "r²SCAN", "program": "dft", "known_error": "On metals of V to Ni other than oxides and halides in our tests, it told rightly whether a magnet has a net moment or is an antiferromagnet in 82 of 96, made strong magnets' net moments 14% too large on average, and gave moments to 13 of 22 that have no magnetic order."}, "notes": ["The moments are spins alone, and a site's is that within a sphere whose radius is about 0.4 of its atom's shortest bond.", "Moments that are too large can reverse the polarisation's sign, as they do in iron.", "In our tests r²SCAN made most magnetic metals' net moments too large, a few by over half. A weak moment can be several times too large, and even a large one may not be real.", "r²SCAN's large moments on Mn made several metals' volumes over 5% too large in our tests."], "caution": "Some of these results are doubtful; see the notes after them.", "structure": {"cell": {"a": 6.052}, "sites": [["Mn", "8c", 0.25, 0.25, 0.25], ["V", "4a", 0, 0, 0], ["Ga", "4b", 0.5, 0.5, 0.5]], "relaxed_in": "r²SCAN", "starting_structure": "a calculated one from the Materials Project"}, "values": {"magnetic_order": "ferrimagnetic", "kind_of_order_is_decided_in_this_method": true, "net_moment_μB_per_formula_unit": 4.44, "magnetisation_T": 0.93, "site_moments_μB": {"Mn": 3.38, "V": -2.01, "Ga": -0.04}, "spin_polarisation_at_fermi_level_percent": -5, "list_of_orders": [{"order": "the ground state's order (spins opposed in all of the Mn–V pairs at 2.62 Å and none of the Mn–Mn pairs at 3.02 Å)", "energy_meV_per_magnetic_atom": 0}, {"order": "spins opposed in 3/4 of the Mn–V pairs at 2.62 Å and half of the Mn–Mn pairs at 3.02 Å (1.3 μB on V)", "energy_meV_per_magnetic_atom": 175}, {"order": "spins opposed in 2/3 of the Mn–Mn pairs at 3.02 Å (no moment on V)", "energy_meV_per_magnetic_atom": 244}]}, "measured": ["The measured magnetic order is ferrimagnetic, with the Mn moments opposite to those of V, by neutron diffraction (Midhunlal et al., arXiv:2001.00707, 2020).", "The measured net moment is 1.88 μB per formula unit, at 5 K, on a polycrystal (Ramesh Kumar et al., Journal of Magnetism and Magnetic Materials, 2008).", "The measured ordered moment of its Mn atoms is 1.28 μB, with roughly 8% anti-site disorder, at 6 K, by neutron diffraction (Ramesh Kumar et al., Journal of Physics: Condensed Matter, 2012).", "The measured ordered moment of its V atoms is 0.7 μB, with roughly 8% anti-site disorder, at 6 K, by neutron diffraction (Ramesh Kumar et al., Journal of Physics: Condensed Matter, 2012).", "A real order can be non-collinear, or repeat over a longer distance than any of the few arrangements that are calculated.", "A measured moment includes the orbital part, which a calculation without spin–orbit coupling leaves out.", "An ordered moment that is measured by neutrons includes the orbital part, and in an antiferromagnet is lowered by zero-point fluctuations of the spins, while a calculated one is the spin within a sphere.", "Measured: ordered moment -1.28 μB (for Mn, 295 K, neutron diffraction at room temperature).", "Measured: ordered moment 0.71 μB (for V, 295 K, neutron diffraction at room temperature).", "Measured: saturation moment per atom 0.415 μB (L2_1).", "Measured: saturation moment per atom 0.45 μB (polycrystal, 5 K, SQUID VSM magnetisation).", "Measured: saturation moment per atom 0.47 μB (L21, at 4.2 or 5 K)."], "ground_state": {"method": "r²SCAN", "program": "dft", "energy_above_hull_meV_per_atom": 0}, "notes_on_the_results": {"notes": ["By their coarse meshes of k-points, the list's energies can be several meV off.", "The polarisation is averaged over about 0.1 eV, and is negative since it favours the minority spin.", "Spins are opposed in all of the Mn–V pairs at 2.62 Å and in none of the Mn–Mn pairs at 3.03 Å.", "This is the lowest state found from eight collinear starts. The list's distances and energies, per Mn or V atom, are from rougher runs with fewer k-points, on the structure relaxed from parallel spins. Some spins of a parallel start turned over by themselves, so there is no relaxed parallel state to compare with. The list leaves out further states, from +333 up."]}}